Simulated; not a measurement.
{"formula": "SrCaNF", "space_group": "R3m", "property": "point defect", "of": {"defect": "Sr on Ca's site"}, "method": {"name": "HSE06 supercell at one k-point, with the atoms held where r²SCAN left them after a search in PBEsol, and corrected for its size", "program": "VASP 6.6.1, with our DFT code for the band gap and the permittivities, and pydefect 0.10.1 for the correction"}, "notes": ["Charges from +2 to −2 were calculated, in a supercell of 48 atoms whose images lie 9.6 Å apart. There, at one mean-value k-point, away from Γ, VASP relaxed 16 defect structures with PBEsol, and then, with r²SCAN, the best at each charge that the defect held. A relaxation stops, often at its first step in the second functional, once it is predicted to gain under 4 meV more in the first or 8 meV in the second, and that gain is counted. One that runs out of steps may have up to 50 meV left. The size correction (after Kumagai and Oba) uses a static permittivity of 12 to 22 by axis.", "An electron that might trap itself beside it wasn't sought. Only the nearest neighbours are listed, so longer bonds may be left out.", "The remaining notes are on the crystal's structure and ground state.", "The gap in r²SCAN is typically 20 to 30% too narrow, by our tests."], "caution": "Some of these results are doubtful; see the notes after them.", "values": {"host_band_gap_eV": 2.85, "stable_charges": null, "transition_levels": [{"charges": "+1/0", "above_valence_band_eV": null, "below_conduction_band_eV": null}]}, "structure": {"cell": {"a": 3.644, "c": 17.791}, "sites": [["Sr", "3a", 0, 0, 0], ["Ca", "3a", 0, 0, 0.4805], ["N", "3a", 0, 0, 0.7462], ["F", "3a", 0, 0, 0.2378]], "relaxed_in": "r²SCAN", "starting_structure": "a calculated one from the Open Quantum Materials Database"}, "ground_state": {"method": "r²SCAN", "program": "our DFT code", "energy_above_hull_meV_per_atom": 21, "magnetic_order": "none"}, "notes_on_the_results": {"notes": ["VASP then ran HSE06 on four of the defect's structures and on the perfect cell, with the atoms held. Those are the states that were stable in r²SCAN or might become so, and the hybrid hasn't tested any other charge. The valence-band top is the perfect cell's highest level, moved by r²SCAN's step from its k-point to the true top, and the gap of 2.9 eV is HSE06's by our DFT code.", "The study in r²SCAN has these doubts. A hole traps itself beside it by 0.53 eV, and in the perfect crystal by 0.49 eV, so the defect hardly binds it, and the energy and levels at a charge of +1 aren't counted. The hybrid ran only on its structures, so a level beside a charge of +1 isn't settled here either.", "As the Fermi level rises through the gap, the defect's charge seems to go from +1 to 0. (+1/0) isn't settled, and came out 0.37 eV above the valence-band top and 2.48 eV below the conduction-band bottom. No negative state was found to be stable in the gap (though the crossing (0/−2) lies only 0.05 eV inside the conduction band).", "Counting from the valence-band top, the study from r²SCAN's energies, in the same gap, has (+1/0) at 0.53 eV. That study's energy at a charge of +1 isn't plain r²SCAN's, whose self-interaction tends to spread a carrier. The trapped hole's energy is taken from its orbital, as calculated in the same structure without that carrier. Not all of that study's levels are settled.", "At a charge of 0, it has 3 N at 2.54 Å and 3 F at 2.66 Å, where Ca had 3 N at 2.42 Å and 3 F at 2.65 Å. At a charge of +1, with one unpaired electron and 73% of the atoms' spin on one N, it has 3 N at 2.52 to 2.57 Å and 3 F at 2.58 to 2.65 Å, where Ca had 3 N at 2.42 Å and 3 F at 2.65 Å.", "With self-interaction taken out, the study in r²SCAN traps a hole 0.53 eV from the valence-band top, at a charge of +1. Methods can differ by half an eV or more on such a carrier, even on one structure.", "HSE06 often makes so wide a gap too narrow, by a few tenths of an eV or, in the widest, by over 2 eV, so levels may lie further from one edge or both than is given, and one just inside the true gap may be missed."], "on_the_method": {"known_error": "This sort of defect wasn't checked systematically, but donors' levels deeper than 0.1 eV were 0.3 eV from measured ones on average, and anion vacancies' 0.5 eV."}}, "run_times": {"this_property": ["Our DFT code, r²SCAN single point (4 atoms, 196 k-points): 6 s on 4 vCPUs (Intel Xeon).", "Our DFT code, HSE06 single point with band energies (4 atoms, 196 k-points, bands at 2 k-points): 16 s on 16 vCPUs (AMD EPYC).", "Our DFT code, r²SCAN single point with band energies (4 atoms, 256 k-points, bands at 4 k-points): 6 s on 4 vCPUs (Intel Xeon).", "Our DFT code, r²SCAN DFPT Γ-point phonons, permittivity and Born charges with their ground state (4 atoms, 242 k-points, further k-points of its own for the field's response): 27 s on 4 vCPUs (Intel Xeon).", "pydefect, finite-size charge corrections, 23 runs: 1 to 4 s each on 4 vCPUs, summing to 39 s.", "Its runs, timed or not, include those on the perfect crystal, and the semilocal search for the defect's structures."]}}